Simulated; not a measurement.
{"formula": "KAgZnBr4", "space_group": "P2_1/m", "property": "band gap", "method": {"name": "HSE06, without phonons or spin–orbit coupling, but for the values that name the coupling", "program": "dft", "known_error": "In our tests on 80 compounds of Cu or Ag, HSE06 missed the measured gap by 0.35 eV on average, and was usually too narrow."}, "notes": ["Coordinates of k are in the reciprocal axes of the conventional cell."], "structure": {"cell": {"a": 6.565, "b": 7.326, "c": 8.711, "beta": 105.62}, "sites": [["K", "2e", 0.2269, 0.25, 0.0569], ["Ag", "2e", 0.1988, 0.25, 0.5426], ["Zn", "2e", 0.7785, 0.25, 0.6789], ["Br", "2e", 0.5329, 0.25, 0.4226], ["Br", "2e", 0.62, 0.25, 0.8947], ["Br", "4f", 0.0305, -0.0014, 0.7222]], "relaxed_in": "r²SCAN+rVV10", "starting_structure": "a calculated one from the Alexandria database"}, "values": {"band_gap_eV": 3.99, "gap_type": "indirect, but nearly direct", "valence_top_at": "zone-boundary point k = (0, 0, 0.5)", "conduction_bottom_at": "Γ", "least_direct_gap_eV": 4.02, "least_direct_gap_at": "Γ", "band_gap_with_spin_orbit_eV": 3.97}, "ground_state": {"method": "r²SCAN+rVV10", "program": "dft", "energy_above_hull_meV_per_atom": 28, "band_gap_eV": 3.2, "magnetic_order": "none"}, "notes_on_the_results": {"notes": ["The gap with spin–orbit coupling is HSE06's, less the 0.02 eV that the coupling takes from the gap in r²SCAN on this structure."]}, "run_times": {"this_property": ["HSE06 single point with band energies (14 atoms, 18 k-points, bands at 7 k-points): 25 s on 16 vCPUs (Intel Xeon).", "r²SCAN single point, 2 runs (14 atoms): 9 s (24 k-points) and 29 s (96 k-points) on 4 vCPUs (Intel Xeon).", "r²SCAN single point with band energies, 2 runs (14 atoms, 24 k-points): 7 s (bands at 85 k-points) and 11 s (bands at 35 k-points) on 16 vCPUs.", "r²SCAN+SOC single point with band energies (14 atoms, 24 k-points, with a search for the band edges over many further k-points): 14 s on 16 vCPUs (Intel Xeon).", "Together these used 18 vCPU-minutes.", "Of these, the runs added for a study of the band edges with spin–orbit coupling (methods run: r²SCAN, r²SCAN+SOC) used 11 vCPU-minutes.", "A calculation may also rest on runs that weren't added for it."]}}